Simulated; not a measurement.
{"formula": "C6H4N2O2S", "space_group": "P2_1/c", "property": "band gap", "method": {"name": "HSE06, without phonons or spin–orbit coupling, but for the values that name the coupling", "program": "dft", "known_error": ""}, "notes": ["Coordinates of k are in the reciprocal axes of the conventional cell."], "values": {"band_gap_eV": 3.58, "gap_type": "direct", "valence_top_at": "zone-boundary point k = (0.5, 0, 0)", "conduction_bottom_at": "zone-boundary point k = (0.5, 0, 0)", "least_direct_gap_eV": 3.58, "band_gap_with_spin_orbit_eV": 3.58}, "structure": {"cell": {"a": 5.084, "b": 19.935, "c": 6.837, "beta": 100.98}, "sites": [["C", "4e", 0.0244, 0.1952, 0.1086], ["C", "4e", 0.0452, 0.2337, 0.6178], ["C", "4e", 0.1071, 0.6324, 0.9482], ["C", "4e", 0.1488, 0.1257, 0.6548], ["C", "4e", 0.1682, 0.0925, 0.1585], ["C", "4e", 0.2494, 0.1915, 0.6985], ["H", "4e", 0.1933, 0.5549, 0.5073], ["H", "4e", 0.261, 0.5974, 1.0134], ["H", "4e", 0.2519, 0.0788, 0.694], ["H", "4e", 0.4445, 0.2057, 0.7797], ["O", "4e", 0.1734, 0.6983, 0.9728], ["O", "4e", 0.2413, 0.158, 0.1949], ["N", "4e", 0.0835, 0.595, 0.442], ["N", "4e", 0.1768, 0.6589, 0.4766], ["S", "4e", 0.3649, 0.0277, 0.234]], "relaxed_in": "r²SCAN+rVV10", "starting_structure": "a measured one from the Crystallography Open Database"}, "ground_state": {"method": "r²SCAN+rVV10", "program": "dft", "energy_above_hull_meV_per_atom": 356, "band_gap_eV": 2.83, "magnetic_order": "none"}, "notes_on_the_results": {"notes": ["Spin–orbit coupling doesn't change the gap in r²SCAN on this structure, and so is taken not to change HSE06's."]}, "run_times": {"this_property": ["HSE06 single point with band energies (60 atoms, 18 k-points, bands at 6 k-points): 59 s on 32 vCPUs (Intel Xeon).", "r²SCAN single point, 2 runs (60 atoms): 21 s (16 k-points) and 29 s (72 k-points) on 16 vCPUs (Intel Xeon).", "r²SCAN single point with band energies, 2 runs (60 atoms, 16 k-points): 20 s (bands at 6 k-points) and 38 s (bands at 51 k-points) on 16 vCPUs (Intel Xeon).", "r²SCAN+SOC single point with band energies (60 atoms, 16 k-points, with a search for the band edges over many further k-points): 50 s on 16 vCPUs (Intel Xeon).", "Together these used 74 vCPU-minutes.", "Of these, the runs added for a study of the band edges with spin–orbit coupling (methods run: r²SCAN, r²SCAN+SOC) used 42 vCPU-minutes.", "A calculation may also rest on runs that weren't added for it."]}}